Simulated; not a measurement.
{"formula": "Cs2NaLiTe2", "space_group": "Ibam", "property": "spin–orbit splittings at the band edges", "method": {"name": "r²SCAN with spin–orbit coupling", "program": "our DFT code", "known_error": "In our tests on 11 semiconductors with no atom heavier than tellurium, r²SCAN's split-off energies were typically 5% under the measured ones (in Carrier and Wei, arXiv:cond-mat/0403409), while its gaps are usually too narrow, and its spin splittings have had only one test against measurement (Sakano et al., arXiv:1205.3005)."}, "notes": ["The bands, and so the gap, were made self-consistent with spin–orbit coupling, with no atom moved.", "The crystal has an inversion, which with time reversal keeps every level twofold, so no band's spins are split.", "Coordinates of k are in the reciprocal axes of the conventional cell.", "The remaining notes are on the crystal's structure and ground state.", "The gap in r²SCAN+rVV10 is typically 20 to 30% too narrow, by our tests.", "With spin–orbit coupling a gap in r²SCAN+rVV10 is usually too narrow, so it needn't be nearer the real one than the gap without."], "values": {"r²SCAN_gap_without_the_coupling_eV": 2.74, "r²SCAN_gap_with_the_coupling_eV": 2.5, "valence_top_at": "zone-boundary point k = (0, 1, 0)", "conduction_bottom_at": "Γ", "valence_spin_splitting_meV": 0, "valence_spin_splitting_coefficient_α_eV_Å": 0, "conduction_spin_splitting_meV": 0, "conduction_spin_splitting_coefficient_α_eV_Å": 0}, "structure": {"cell": {"a": 7.324, "b": 16.633, "c": 7.291}, "sites": [["Cs", "8j", 0.2448, 0.1715, 0], ["Na", "4a", 0, 0, 0.25], ["Li", "4b", 0.5, 0, 0.25], ["Te", "8j", 0.2312, 0.4065, 0]], "relaxed_in": "r²SCAN+rVV10", "starting_structure": "a calculated one from the Alexandria database"}, "ground_state": {"method": "r²SCAN+rVV10", "program": "our DFT code", "energy_above_hull_meV_per_atom": 6, "magnetic_order": "none"}, "repeats": [{"of": "a study of the band edges with spin–orbit coupling", "report": ["VASP calculated the crystal again in r²SCAN with spin–orbit coupling, self-consistently and with no atom moved. VASP's levels were taken at the k-points of our DFT code's edges. The bands without the coupling are our DFT code's.", "Band gap with the coupling: 2.50 eV, indirect, from the zone-boundary point k = (0, 1, 0) to Γ. Here k is in the reciprocal axes of the conventional cell.", "Without the coupling, neither edge is a threefold level that lies clear of the other bands, so no split-off energy is given.", "The crystal has an inversion, which with time reversal keeps every level twofold, so no band's spins are split."]}], "notes_on_the_results": {"notes": ["Without the coupling, neither edge is a threefold level that lies clear of the other bands, so no split-off energy is given."]}, "run_times": {"this_property": ["Our DFT code, r²SCAN single point, 2 runs (12 atoms): 14 s (24 k-points) and 17 s (96 k-points) on 4 vCPUs (Intel Xeon).", "Our DFT code, r²SCAN single point with band energies, 2 runs (12 atoms, 24 k-points): 13 s (bands at 8 k-points) and 32 s (bands at 30 k-points) on 4 vCPUs (Intel Xeon).", "Our DFT code, r²SCAN+SOC single point with band energies (12 atoms, 24 k-points, with a search for the band edges over many further k-points): 20 s on 16 vCPUs (Intel Xeon).", "Together these used 10 vCPU-minutes."]}}